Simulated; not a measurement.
{"formula": "Nb4V2Si3C3", "space_group": "C2/c", "property": "relaxed structure and formation energy", "method": {"name": "r²SCAN", "program": "dft", "known_error": "On magnetic metals in our tests, it missed measured formation enthalpies by 0.08 eV per atom and volumes by 2% on average. Its competing phases and elements may have used any of our builds. Put on one zero, their energies agreed within 0.13 meV per atom in nine of ten, but about one magnetic run in fifty ended in another state."}, "notes": ["A learned potential took the relaxation's first steps, and DFT finished it. No distortion of lower symmetry was looked for, except any that an order of spins or orbitals brings, so the crystal may be unstable against one.", "The hull is built from a list of measured and predicted phases of these elements, in the same method. Most of those were relaxed by a learned potential and then loosely by DFT, which in a few left the potential's cell as it was.", "In our tests the cohesive energies of 22 transition metals missed by 0.4 eV per atom on average, and a compound carries its elements' errors in proportion.", "The states at the Fermi level are averaged over about 0.1 eV.", "A label such as Nb1 counts that element's sites, in the structure's order.", "The formation energy is relative to bcc Nb, bcc V, diamond Si and graphite.", "Our list of phases has no other structure of this formula, so none was compared."], "caution": "Some of these results are doubtful; see the notes after them.", "values": {"formation_energy_eV_per_atom": -0.595, "energy_above_hull_meV_per_atom": 68, "cohesive_energy_eV_per_atom": 6.59, "band_gap_eV": 0.0, "states_at_fermi_level_per_eV_per_atom": 0.45, "unenhanced_sommerfeld_coefficient_mJ_per_K2_per_mol_of_atoms": 1.07, "density_g_per_cm3": 6.34, "volume_Å3_per_atom": 12.95, "magnetic_order": "antiferromagnetic", "kind_of_order_is_decided_in_this_method": false, "net_moment_μB_per_formula_unit": 0.0, "dimensions_of_bonding": 3, "is_polar": false, "nearest_neighbours_Å": {"V–C": 2.06, "Nb–C": 2.19, "V–Si": 2.54}, "neighbours": {"Nb1 and Nb2": "3 C at 2.19 to 2.20 Å, 3 Si at 2.68 to 2.69 Å, 4 V at 2.90 to 3.14 Å and 5 Nb at 3.06 to 3.13 Å", "V": "3 C (2 at 2.06 and 1 at 2.07 Å), 3 Si (1 at 2.54, 1 at 2.55 and 1 at 2.56 Å), 1 V at 2.76 Å and 8 Nb (2 at 2.90, 4 at 3.11 and 2 at 3.14 Å)", "Si1 and Si2": "2 V at 2.54 to 2.56 Å, 2 Si at 2.64 Å and 4 Nb at 2.68 to 2.69 Å", "C1": "2 V at 2.07 Å and 4 Nb at 2.19 Å [CV₂Nb₄ octahedron, angles 86 to 94°]", "C2": "2 V at 2.06 Å and 4 Nb (2 at 2.19 and 2 at 2.20 Å) [CV₂Nb₄ octahedron, angles 84 to 95°]"}, "lowest_mixture_of_other_formulas": [{"formula": "Nb10Si6C", "space_group": "P-31m", "share_of_atoms": 0.531, "formation_energy_eV_per_atom": -0.747, "structure_is_by_analogy": true}, {"formula": "V6C5", "space_group": "P3_112", "share_of_atoms": 0.306, "formation_energy_eV_per_atom": -0.662, "structure_is_from": "the Materials Project"}, {"formula": "SiC", "space_group": "P6_3mc", "share_of_atoms": 0.125, "formation_energy_eV_per_atom": -0.3, "structure_is_from": "the Materials Project"}, {"formula": "Nb6C5", "space_group": "C2/m", "share_of_atoms": 0.038, "formation_energy_eV_per_atom": -0.699, "structure_is_from": "the Materials Project"}], "energy_above_that_mixture_meV_per_atom": 68}, "structure": {"cell": {"a": 9.347, "b": 5.391, "c": 12.723, "beta": 104.16}, "sites": [["Nb", "8f", 0.1167, 0.082, 0.1007], ["Nb", "8f", 0.2157, 0.084, 0.3993], ["V", "8f", 0.0564, 0.4155, 0.9159], ["Si", "4e", 0, 0.8659, 0.25], ["Si", "8f", 0.1415, 0.4425, 0.2504], ["C", "4c", 0.25, 0.25, 0], ["C", "8f", 0.0816, 0.2554, 0.5]], "relaxed_in": "r²SCAN", "before_relaxation": {"source": "a calculated one from the Open Quantum Materials Database", "space_group": "C2/c", "cell": {"a": 9.365, "b": 5.41, "c": 12.786, "beta": 104.06}, "sites": [["Nb", "8f", 0.1166, 0.0818, 0.1006], ["Nb", "8f", 0.2158, 0.084, 0.3994], ["V", "8f", 0.0569, 0.4155, 0.9163], ["Si", "4e", 0, 0.8662, 0.25], ["Si", "8f", 0.1422, 0.4409, 0.2506], ["C", "4c", 0.25, 0.25, 0], ["C", "8f", 0.0813, 0.2558, 0.5]]}}, "notes_on_the_results": {"notes": ["Through its 3 C, each Nb shares edges with 2 Nb and 1 V, and corners with 5 Nb (Nb–C–Nb 90 to 180°) and 4 V. Through its 3 C, V shares edges with 2 Nb and 1 V, and corners with 8 Nb and 1 V (V–C–V 180°). That count leaves out Si.", "The magnetic order is undecided, since the lowest states are too close to rank with confidence. DFT often gives a metal weak moments that the real one lacks, so this one's may not be real."]}, "run_times": {"relaxation_and_ground_state": ["The learned potential PET-OMat, first guess at the structure, which DFT may not use (24 atoms): 9 s on 4 vCPUs (Intel Xeon).", "r²SCAN single point, 14 runs: from 10 s (24 atoms, 36 k-points, spin-polarised) to 3.0 min (48 atoms, 144 k-points, spin-polarised) on 16 vCPUs (Intel Xeon), summing to 14 min.", "r²SCAN relaxation, 2 runs (144 k-points, spin-polarised): 59 s (24 atoms, 5 steps) and 3.4 min (48 atoms, 4 steps) on 16 vCPUs (Intel Xeon).", "r²SCAN single point with band energies (48 atoms, 144 k-points, bands at 214 k-points, spin-polarised): 4.3 min on 16 vCPUs (Intel Xeon).", "Together these used 6.1 vCPU-hours."]}}